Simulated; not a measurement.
{"formula": "La2Ta3O8S2", "space_group": "Pnnm", "property": "point defect", "of": {"defect": "interstitial H"}, "method": {"name": "r²SCAN supercell at one k-point, searched from several starting structures in PBEsol, corrected for its size, and set against HSE06's band edges", "program": "VASP 6.6.1, with our DFT code for the band edges and the permittivity, and pydefect 0.10.1 for the correction", "known_error": "Hydrogen's levels were 0.07 eV from measured ones on average in eight semiconductors; formation energies were 0.5 eV off for Schottky and Frenkel pairs, nearly all in halides, and a like calculation of neutral oxygen vacancies was 0.8 eV off."}, "notes": ["Charges from +1 to −1 were calculated, in a supercell of 120 atoms whose images lie 12.5 Å apart. There, at one mean-value k-point, away from Γ, VASP relaxed 14 defect structures with PBEsol, and then, with r²SCAN, the best at each charge that the defect held. A relaxation stops, often at its first step in the second functional, once it is predicted to gain under 4 meV more in the first or 8 meV in the second, and that gain is counted. One that runs out of steps may have up to 50 meV left. The size correction (after Kumagai and Oba) uses a static permittivity of 17 to 29 by axis.", "H₂ is taken as no richer than at 1000 K and 1 bar, and all else is at 0 K. Steam and hydrogen's other gaseous compounds are counted only as solids at 0 K, so in a crystal that hydrogen reduces easily the true formation energy is higher.", "The remaining notes are on the crystal's structure and ground state.", "The gap in r²SCAN is typically 20 to 30% too narrow, by our tests."], "caution": "Some of these results are doubtful; see the notes after them.", "values": {"host_band_gap_eV": 1.8, "stable_charges": [1, 0, -1], "transition_levels": [{"charges": "+1/0", "above_valence_band_eV": 0.79, "below_conduction_band_eV": 1.01}, {"charges": "0/-1", "above_valence_band_eV": 1.02, "below_conduction_band_eV": 0.78}], "formation_energy_with_fermi_level_at_valence_band_top_eV": {"+1": 0.73, "0": 1.52, "-1": 2.54}, "formation_energy_with_fermi_level_in_mid_gap_eV": 1.52, "growth_for_these_energies": {"favours_the_defect": "most", "chemical_potentials_from_elements_at_0_K_eV": {"H": -0.71}, "in_equilibrium_with": ["H₂ gas at 1000 K and 1 bar"]}, "unpaired_electrons": {"+1": 0, "0": 1, "-1": 0}, "capture_of_a_carrier": {"charge_before": 1, "captures": "electron", "zero_phonon_line_eV": 1.01, "relaxation_energy_eV": 0.69, "mean_phonon_energy_meV": 32, "huang_rhys_factor": 21.2, "classical_barrier_to_nonradiative_capture_eV": 0.04, "emission_peak_if_radiative_eV": null, "emission_width_at_300_K_eV": null}}, "structure": {"cell": {"a": 9.893, "b": 11.83, "c": 7.657}, "sites": [["La", "4g", 0.2055, 0.3353, 0], ["La", "4g", 0.2713, 0.8449, 0], ["Ta", "4e", 0, 0, 0.287], ["Ta", "8h", 0.1365, 0.5809, 0.2502], ["O", "4g", 0.1332, 0.554, 0], ["O", "4g", 0.3493, 0.0498, 0], ["O", "8h", 0.0558, 0.3976, 0.2559], ["O", "8h", 0.1969, 0.9756, 0.2656], ["O", "8h", 0.2129, 0.7226, 0.25], ["S", "4g", 0.0195, 0.1327, 0], ["S", "4g", 0.4822, 0.6536, 0]], "relaxed_in": "r²SCAN", "starting_structure": "a calculated one from the Materials Project"}, "ground_state": {"method": "r²SCAN", "program": "our DFT code", "energy_above_hull_meV_per_atom": 0, "magnetic_order": "none"}, "notes_on_the_results": {"notes": ["Aligned by the mean electrostatic potential, HSE06's valence-band top lies 0.32 eV below r²SCAN's, and its conduction-band bottom 0.32 eV above r²SCAN's, whose gap is 1.16 eV with the supercell's settings. These values leave out spin–orbit coupling, which narrows the ground state's gap by 0.02 eV. Unless it is said below, a deep level stays put while those edges move, so its depth changes by that edge's shift.", "At a charge of +1, it has 1 Ta at 1.72 Å and 1 S at 2.08 Å. At a charge of 0, with one unpaired electron and 81% of the atoms' spin on one Ta, it has 1 Ta at 1.70 Å. At a charge of −1, it has 2 Ta at 2.02 to 2.09 Å and 3 O at 2.07 to 2.37 Å.", "At a charge of +1 the defect can capture an electron from the conduction-band bottom, which frees 1.01 eV. The atoms then move, by 4.6 amu^½ Å in mass-weighted distance, and give 0.69 eV to phonons, so the emission peaks at 0.32 eV. Of that relaxation, 0.18 eV is the correction for the cell's size, mostly for the ions' polarisation beyond it. The motion and its forces are only those within the cell. By the forces that set off that motion, the phonons' mean energy is 32 meV, and so the Huang–Rhys factor is 21. That makes the band 0.35 eV wide at half its height in the cold, and 0.47 eV at 300 K. The two states' parabolas cross 0.04 eV up, which is the classical barrier to capture without light. Any error in HSE06's gap passes into these energies. Stiff modes rule the phonons' mean energy, so the Huang–Rhys factor is a lower bound. By these energies so much of what the capture frees goes to phonons that it would hardly give light, so its peak and width are only for information. The electron is taken from its band's edge, though by this method it first traps itself in this crystal, by at least 0.30 eV, which would lower the zero-phonon line by as much. In our tests in GaN, this method's emission peaks were 0.15 to 0.9 eV too low.", "The charge 0 is stable by only 0.12 eV, which is within this method's error, so it may not be stable at all. Only its likeliest places were calculated, so a lower one may have been missed. Only the nearest neighbours are listed, so longer bonds may be left out."]}, "run_times": {"this_property": ["Our DFT code, r²SCAN single point (60 atoms, 12 k-points): 35 s on 4 vCPUs (AMD EPYC).", "Our DFT code, HSE06 single point with band energies (60 atoms, 12 k-points, bands at 2 k-points): 12 min on 32 vCPUs (AMD EPYC).", "Our DFT code, r²SCAN single point with band energies (60 atoms, 24 k-points, bands at 4 k-points): 19 s on 16 vCPUs (AMD EPYC).", "Our DFT code, r²SCAN DFPT Γ-point phonons, permittivity and Born charges with their ground state (60 atoms, 24 k-points, further k-points of its own for the field's response): 13 min on 16 vCPUs (Intel Xeon).", "pydefect, finite-size charge corrections, 15 runs: 2 to 3 s each on 4 vCPUs (AMD EPYC), summing to 33 s.", "Its runs, timed or not, include those on the perfect crystal, and any on an element, but not those behind its hull of competing phases."]}}